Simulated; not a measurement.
{"formula": "Ba6AuAs2P", "space_group": "P2_1/c", "property": "electric field gradients and quadrupole couplings", "method": {"name": "r²SCAN+rVV10", "program": "dft", "known_error": "These runs use's own PAW data, which differ from the ground state's."}, "notes": ["The gradients are for atoms at rest. Vzz is the tensor's principal value of largest size. A coupling is the size of eQVzz/h, for the isotope's tabulated quadrupole moment Q (Stone, IAEA, INDC(NDS)-0833, 2021). A site's number counts its element's sites in the structure's order.", "Spin–orbit coupling is left out, which can move the gradients at and beside Au. In our tests it moved some heavy elements' by next to nothing, and Bi's in Bi₂Se₃ by over half.", "The remaining notes are on the crystal's structure and ground state.", "The ground state's two gaps alone don't show whether spin–orbit coupling has inverted the bands."], "caution": "The crystal's structure or ground state is in some doubt; see the notes after the results.", "values": {"sites": {"Ba1": {"Vzz_1e21_V_per_m2": -7.88, "asymmetry": 0.31, "isotope": "137Ba", "quadrupole_coupling_size_MHz": 45.0, "highest_NQR_line_MHz": 22.8}, "Ba2": {"Vzz_1e21_V_per_m2": -11.0, "asymmetry": 0.54, "isotope": "137Ba", "quadrupole_coupling_size_MHz": 62.8, "highest_NQR_line_MHz": 32.9}, "Ba3": {"Vzz_1e21_V_per_m2": 14.8, "asymmetry": 0.7, "isotope": "137Ba", "quadrupole_coupling_size_MHz": 84.4, "highest_NQR_line_MHz": 45.5}, "Au": {"Vzz_1e21_V_per_m2": -59.6, "asymmetry": 0.08, "Vzz_axis": "at 85° to its shortest bond (to Ba)", "isotope": "197Au", "quadrupole_coupling_size_MHz": 788, "highest_NQR_line_MHz": 395}, "As": {"Vzz_1e21_V_per_m2": 4.77, "asymmetry": 0.57, "isotope": "75As", "quadrupole_coupling_size_MHz": 35.9, "highest_NQR_line_MHz": 18.9}, "P": {"Vzz_1e21_V_per_m2": 2.52, "asymmetry": 0.15}}}, "structure": {"cell": {"a": 8.12, "b": 8.474, "c": 13.417, "beta": 120.26}, "sites": [["Ba", "4e", 0.1231, 0.1837, 0.436], ["Ba", "4e", 0.223, 0.6971, 0.4038], ["Ba", "4e", 0.4386, 0.0938, 0.2601], ["Au", "2a", 0, 0, 0], ["As", "4e", 0.1797, 0.0904, 0.7226], ["P", "2d", 0.5, 0, 0.5]], "relaxed_in": "r²SCAN+rVV10", "starting_structure": "a calculated one from the Alexandria database"}, "ground_state": {"method": "r²SCAN+rVV10", "program": "dft", "energy_above_hull_meV_per_atom": 91, "magnetic_order": "none"}, "notes_on_the_results": {"notes": ["Among the atoms of Au, Vzz lies along 2 different directions.", "By Löwdin's projections in the DFT code, Au's d orbitals hold 9.70 electrons, and dxy + dx²−y² − (dxz + dyz)/2 − dz² is −0.01, with z along the axis of Vzz. These counts move charge from anions to cations, so they compare only between sites with like neighbours, and to about 0.03 electron. A positive imbalance makes Vzz more positive, but uneven p orbitals, which aren't counted, often outweigh it.", "The gradient at Au is less sure than the known error says. Those of linear gold(I) were 11 to 38% too small, and those of square-planar gold(III) up to 1.9 mm/s off, most of all where the measured one is near zero.", "The remaining notes are on the crystal's structure and ground state.", "In r²SCAN+rVV10, a gap as narrow as this crystal's is often half the real one, or less."]}, "run_times": {"this_property": ["r²SCAN+rVV10 single point with electric field gradients (20 atoms, 60 k-points): 43 s on 4 vCPUs (Intel Xeon).", "r²SCAN+rVV10 single point (20 atoms, 60 k-points): 32 s on 16 vCPUs (Intel Xeon).", "Together these used 11 vCPU-minutes."]}}